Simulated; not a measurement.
{"formula": "SrPtZn2Al", "space_group": "Imm2", "property": "optical response and colour of a metal", "method": {"name": "r²SCAN", "program": "dft", "known_error": "In our tests on 21 metals, its reflectance near 633 nm missed the measured one by 4 percentage points in the median, but by 19 to 28 in copper, TiN and AuAl₂, and in an earlier test by 38 in VN."}, "notes": ["The spectrum is that of independent particles, without local fields or spin–orbit coupling. The free electrons' damping isn't calculated, but taken as 0.1 eV. The transitions between bands are smeared by 0.1 eV, and their lifetimes, which would smooth peaks and dips, are left out.", "A reflectance is a flat surface's at normal incidence, and the colour is that of its mirror reflection in daylight. They and ε are means over polarisations. The film is free-standing and has that mean ε, and the sunlight is AM1.5G. The sphere is far smaller than the wavelength, and a value for a range is a mean over photon energy.", "The lowest plasmon is taken as the first energy at which ε₁ rises through zero with an ε₂ under 2, or under 5 if that zero is sharp. The strongest peak of energy loss can lie far higher. Over 8 eV ε₁ often grazes zero, so the plasmon can be many eV wide, and another zero could have counted. Its energy hasn't been tested against measurement."], "values": {"unscreened_plasma_energy_of_free_electrons_eV": 5.35, "least_unscreened_plasma_energy_over_polarisations_eV": 4.03, "polarisation_of_plasmon_and_onset": "along a", "lowest_plasmon_eV": 11.01, "interband_onset_eV": null, "reflectance_percent": {"450 nm": 66, "550 nm": 73, "633 nm": 74, "650 nm": 74}, "permittivity_at_633_nm": {"ε1": -17, "ε2": 16}, "interband_ε2": {"0.5 eV": 76, "0.75 eV": 48, "1 eV": 41, "1.25 eV": 35, "1.5 eV": 28, "2 eV": 15, "3 eV": 5.4, "5 eV": 4.7}, "plasmonic_quality_−ε1/ε2_at_633_nm": 1.0, "colour_CIELAB": {"L*": 88, "a*": -1, "b*": 6, "C*": 6}, "sunlight_absorbed_by_an_opaque_piece_percent": 28, "daylight_through_a_10_nm_film_percent": 30, "width_of_hyperbolic_range_eV": 0.0, "absorption_of_a_small_sphere_in_water_um2_per_um3": {"400 to 700 nm": 24, "700 to 1350 nm": 3.6}, "mean_interband_ε2_from_800_to_2500_nm": 43}, "structure": {"cell": {"a": 4.194, "b": 4.383, "c": 10.945}, "sites": [["Sr", "2a", 0, 0, 0], ["Pt", "2a", 0, 0, 0.3782], ["Zn", "2a", 0, 0, 0.6133], ["Zn", "2b", 0, 0.5, 0.2532], ["Al", "2b", 0, 0.5, 0.7554]], "relaxed_in": "r²SCAN", "starting_structure": "a calculated one from the Alexandria database"}, "ground_state": {"method": "r²SCAN", "program": "dft", "energy_above_hull_meV_per_atom": 71, "magnetic_order": "none"}, "notes_on_the_results": {"notes": ["The free electrons' plasma energy is 5.35 eV (6.3 along a, 5.4 along b and 4.0 along c). The plasmon is given for light polarised along a, where the crystal conducts best. With the transitions between bands, the lowest plasmon lies at 11.01 eV, where that polarisation's ε₁ rises through zero and ε₂, with the free electrons' part, is 1.2.", "Up to 8 eV, the mean ε₂ of the transitions between bands has a local peak of 86 at 0.4 eV. For light polarised along a, the ε₂ of the transitions between bands is already over 1 at 0.3 eV, the lowest energy that is looked at, so no onset is given. A clear window, in which it stays under 1 just above the plasmon, is looked for only where the plasmon lies under 5 eV.", "At 633 nm, depending on the polarisation, it reflects 77% along a, 68% along b and 77% along c, a contrast of 10 points by the unrounded values.", "The absorption of a small sphere of it in water has no strong, clear peak between 0.5 and 5 eV, but rises to 107 μm² per μm³ by 5 eV. The sphere's plasmon needs ε₁ near −3.5 and a small ε₂.", "From 7.26 eV to 7.63 eV, ε₁ is negative for one polarisation and positive for another, and that is the widest of several such stretches. But to count as hyperbolic it has to be larger in size than ε₂ in both, and no such range is 0.05 eV wide. Within that stretch it comes nearest at 7.52 eV, where ε is −0.19 + 3.0i along a, 0.12 + 3.0i along b and −0.75 + 2.0i along c."]}, "run_times": {"this_property": ["r²SCAN single point with independent-particle optics (5 atoms, 576 k-points, 70 bands, k·p interpolation between the k-points): 68 s on 4 vCPUs (AMD EPYC)."]}}